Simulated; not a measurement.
{"formula": "EuAl3AmO7", "space_group": "Cmm2", "property": "magnetic ground state among collinear orders", "method": {"name": "r²SCAN", "program": "dft", "known_error": "On compounds of Ce, Yb and the actinides in our tests, it told rightly whether a magnet has a net moment or is an antiferromagnet in 29 of 41, and gave moments to 30 of 43 that have no magnetic order."}, "notes": ["The moments are spins alone, and a site's is that within a sphere whose radius is about 0.4 of its atom's shortest bond.", "A label such as O3 counts that element's sites, in the structure's order.", "The values with spin–orbit coupling rest on a further run, with no atom moved and the spins started along c. All the others leave it out.", "The polarisation is averaged over about 0.1 eV.", "Nearly all the compounds of Am from which the hull is built are copies of like elements' compounds, so a missing competing phase is likelier than usual.", "r²SCAN can make the volume of a compound of divalent Eu 5% too small.", "A partly filled 5f shell has several states in r²SCAN, and a calculation can end in one that is up to 0.1 eV per atom above the lowest, with another gap and another ranking of the magnetic orders. In our tests against measurement, r²SCAN bound trivalent americium too weakly, by about 0.8 eV for each Am atom, and tetravalent by 0.4. So it can make americium divalent where it really isn't.", "The moments on americium are the spins alone, without the orbital moment. In trivalent americium, the usual kind, the orbital moment cancels the spin, so americium may really have no moment.", "r²SCAN can give a metal moments that are too large, or that the real one lacks, and can choose the wrong order."], "caution": "Some of these results are doubtful; see the notes after them.", "structure": {"cell": {"a": 11.071, "b": 11.075, "c": 5.185}, "sites": [["Eu", "4e", 0, 0.1613, 0], ["Al", "4c", 0.25, 0.25, 0.4881], ["Al", "4d", 0.1436, 0, 0.5271], ["Al", "4e", 0, 0.3564, 0.4507], ["Am", "4d", 0.3381, 0, 0.9774], ["O", "2a", 0, 0, 0.6634], ["O", "2b", 0, 0.5, 0.3127], ["O", "4d", 0.1428, 0, 0.1926], ["O", "4e", 0, 0.3611, 0.7856], ["O", "8f", 0.1245, 0.2877, 0.2976], ["O", "8f", 0.2136, 0.1243, 0.6804]], "relaxed_in": "r²SCAN", "starting_structure": "a guess, made by putting other elements into another crystal's structure, with its cell estimated from like compounds, by learned potentials and a fit to DFT's volumes"}, "values": {"magnetic_order": "ferromagnetic", "kind_of_order_is_decided_in_this_method": false, "net_moment_μB_per_formula_unit": 13.0, "magnetisation_T": 0.95, "site_moments_μB": {"Eu": 6.49, "Am": 5.79, "O3": -0.03, "O4": -0.03}, "spin_polarisation_at_fermi_level_percent": 100, "whole_band_gap_of_the_insulating_spin_eV": 5.04, "with_spin_orbit": {"sizes_of_spin_moments_μB": {"Eu": 6.48, "Am": 5.6}, "net_spin_moment_μB_per_formula_unit": 12.82}, "without_it_on_the_same_k_points": {"sizes_of_spin_moments_μB": {"Eu": 6.49, "Am": 5.79}, "net_spin_moment_μB_per_formula_unit": 13.0}, "list_of_orders": [{"order": "parallel spins", "energy_meV_per_magnetic_atom": 0}, {"order": "spins opposed in all of the Am–Am pairs at 3.59 Å, all at 5.19 Å and half at 5.87 Å", "energy_meV_per_magnetic_atom": 0.9}, {"order": "spins opposed in all of the Am–Am pairs at 3.59 Å, none at 5.19 Å and half at 5.87 Å", "energy_meV_per_magnetic_atom": 1.0}, {"order": "spins opposed in none of the Am–Am pairs at 3.59 Å, all at 5.19 Å and half at 5.87 Å", "energy_meV_per_magnetic_atom": 2.7}, {"order": "Am opposed to Eu", "energy_meV_per_magnetic_atom": 15.6}]}, "ground_state": {"method": "r²SCAN", "program": "dft", "energy_above_hull_meV_per_atom": 0}, "notes_on_the_results": {"notes": ["By their coarse meshes of k-points, the list's energies can be several meV off.", "The magnetic order is undecided, since the lowest states are too close to rank with confidence. One of them has opposed spins and no net moment, and the values are for another.", "This is the lowest state found from 23 collinear starts. The list's distances and energies, per Eu or Am atom, are from rougher runs with fewer k-points, on the structure relaxed from parallel spins. With the full k-points, and relaxed only where that promised a gain, the best other state lies 0.9 meV per Eu or Am atom higher. The list leaves out further states, from +2.7 up.", "The ground state's Fermi level lies less than 0.1 eV below a gap of about 1.2 eV, with 2 holes between them for every 24 atoms. It is a half-metal, with its gap in the minority spin. r²SCAN puts europium's filled 4f states too high, which often closes a gap, and then makes its magnetic order and spin polarisation unreliable. In that functional the crystal's electrons nearly fill whole bands, so the real one may well be a semiconductor. r²SCAN puts the filled 5f levels of americium too high and the empty ones too low, which can close a gap, and then makes its magnetic order and spin polarisation unreliable. Such salts are usually insulators, so the real crystal may well have a gap."]}}